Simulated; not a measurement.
{"material": "amorphous Ta₆₁Bi₂₉Al₁₀ oxide", "nominal_atomic_percent": {"Al": 3.22, "Bi": 9.32, "O": 67.85, "Ta": 19.61}, "how_its_cells_were_made": "The learned potential PET-MAD-S 1.6 cooled 6 melts of about 100 atoms (starting temperature 4100 to 4500 K) at 90 to 98 K/ps, with its pressure corrected to DFT's, to 45% of their starting temperature, and then to 300 K in a few ps. VASP, in r²SCAN+rVV10 without spin, then relaxed each glass's atoms and volume at 0 K. Springs kept the hot anions from pairing. So fast a quench leaves more disorder than a real glass has, and the composition may really crystallise or unmix.", "cell": "Number 5 of 6. One cell's values scatter about the glass's.", "atoms_in_the_cell": {"Al": 3, "Bi": 9, "O": 68, "Ta": 20}, "structure": {"method": "A learned potential's quench, last relaxed in r²SCAN+rVV10 by our DFT code.", "cubic_cell_side_angstrom": 11.296, "positions_angstrom": {"Al": [[0.71, 7.67, 6.05], [7.4, 1.86, 5.9], [10.23, 4.76, 11.16]], "Bi": [[3.56, 3.07, 6.13], [5.54, 3.03, 3.39], [7.6, 10.42, 7.72], [3.35, 0.84, 9.58], [3.69, 3.84, 0.51], [2.77, 5.97, 8.64], [10.31, 7.83, 2.88], [10.51, 7.95, 9.97], [7.36, 1.97, 0.56]], "O": [[2.23, 2.45, 11.14], [0.93, 9.46, 6.4], [8.54, 0.94, 6.84], [1.22, 0.07, 10.99], [1.85, 1.95, 6.32], [4.03, 1.66, 4.55], [8.55, 4.61, 0.25], [7.1, 9.77, 10.07], [2.49, 10.97, 7.73], [7.25, 10.27, 1.63], [7.86, 6.95, 4.86], [7.96, 3.17, 4.88], [10.7, 1.93, 10.08], [10.36, 4.97, 9.4], [10.53, 0.53, 1.25], [1.58, 6.56, 5.01], [11.21, 0.6, 7.6], [10.83, 6.84, 7.29], [9.58, 9.28, 0.31], [6.56, 1.36, 2.47], [2.09, 7.54, 7.29], [3.88, 2.29, 2.13], [5.63, 2.09, 10.64], [1.36, 4.66, 7.63], [8.67, 11.06, 3.65], [2.48, 10.14, 1.98], [7.89, 2.3, 9.13], [8.08, 6.27, 7.8], [6.54, 0.63, 5.0], [6.19, 5.91, 11.17], [8.79, 8.83, 6.98], [11.06, 0.55, 4.94], [6.11, 5.69, 2.96], [2.3, 5.18, 10.68], [4.09, 2.6, 8.59], [10.94, 6.3, 0.32], [1.46, 7.25, 9.78], [6.55, 9.17, 4.27], [9.81, 2.35, 3.2], [2.43, 5.17, 1.8], [3.44, 8.96, 9.27], [3.07, 4.25, 4.32], [6.08, 4.66, 8.89], [0.71, 8.58, 0.48], [4.26, 10.52, 0.03], [4.7, 10.75, 2.84], [0.16, 4.29, 3.93], [6.14, 2.49, 6.94], [8.15, 7.38, 10.32], [0.92, 6.89, 2.5], [2.28, 11.12, 4.59], [10.49, 7.77, 4.99], [6.48, 3.68, 1.48], [11.08, 9.91, 2.85], [0.33, 9.6, 9.15], [4.61, 8.02, 3.02], [5.2, 11.08, 8.86], [11.14, 3.58, 0.81], [5.62, 8.51, 0.39], [3.1, 7.77, 0.79], [7.81, 7.4, 1.66], [9.76, 5.11, 5.83], [9.08, 11.03, 9.05], [5.71, 7.75, 8.93], [1.36, 1.11, 2.29], [5.1, 6.7, 5.57], [8.84, 5.13, 2.88], [10.15, 3.06, 7.41]], "Ta": [[1.6, 6.62, 0.54], [0.76, 10.29, 1.15], [1.85, 9.2, 8.26], [10.8, 4.79, 7.61], [4.19, 9.1, 1.58], [6.01, 7.22, 4.18], [1.18, 0.2, 6.21], [0.47, 1.9, 0.36], [6.69, 10.85, 3.48], [6.88, 6.41, 9.33], [5.15, 9.53, 9.95], [3.1, 0.64, 3.14], [1.68, 5.31, 3.68], [7.76, 8.94, 0.42], [9.01, 7.13, 6.31], [9.75, 1.39, 8.47], [10.28, 0.52, 3.26], [6.09, 2.81, 8.81], [9.49, 4.03, 4.16], [7.28, 5.53, 1.36]]}}, "density": {"method": "The volume that VASP's r²SCAN+rVV10 gave after the learned potential's quench.", "known_error": "It was 4% from the measured density (root mean square) in 45 oxide glasses and dense films.", "g_per_cm3": 7.68}, "thermal_conductivity": {"method": "Calculated by the harmonic theory of Allen and Feldman, in r²SCAN+rVV10 without spin, by our plane-wave PAW DFT code. That relaxed the cell's atoms again at its volume, to 0.003 eV/Å, and found its force constants by perturbation theory, at 500 eV and Γ. They were interpolated to 4×4×4 wavevectors, with the long-ranged forces of the Born charges. A mode's diffusivity sums its couplings to the others by the heat flux, and we gave that sum's delta function a Gaussian's standard deviation of 1 meV, which is four spacings of the lower half of the modes. The modes have Bose–Einstein statistics, and the structure is frozen at every temperature. Anharmonicity, the long free paths of sound waves, any electrons' heat and a film's interfaces are left out.", "known_error": "It usually reads low, and it failed its check on films. For about 55 bulk oxide glasses at room temperature, it gave a median 0.8 of the measured value, and 0.65 to 1.1 for eight in ten. About a quarter of those were measured as diffusivities, which we multiplied by our own heat capacities. For 19 oxide and nitride films the median was 0.8 too, but that range was 0.5 to 1.6, and it predicted the changes between one laboratory's films no better than assuming none. In–Zn and In–Ga–Zn oxides read 0.45 to 0.75, and no oxide of Hf or Zr could be checked. Other temperatures are nearly unchecked, and the cold values can be much lower still, as Si₃N₄'s was at 100 K.", "cautions": ["Some of these results are doubtful; see the notes after them."], "at_300_k_w_per_m_k": 0.62, "along_x_y_and_z_at_300_k_w_per_m_k": [0.601, 0.665, 0.594], "by_temperature_w_per_m_k": {"100 K": 0.319, "150 K": 0.429, "200 K": 0.512, "250 K": 0.574, "300 K": 0.62, "400 K": 0.681, "500 K": 0.717, "600 K": 0.739}, "notes_on_the_results": {"cautions": ["In this cell, some interpolated modes away from Γ are imaginary, and are left out."]}}, "dielectric_response": {"method": "Perturbation theory in r²SCAN+rVV10 by our DFT code, on a shifted 2×2×2 mesh, with the ions' part from the harmonic modes at Γ. One soft mode can dominate that part in a cell.", "known_error": "These weren't themselves checked against measurements. In 356 oxide cells both constants were a median 2% above those of a method in VASP, whose static constant erred by about 25% against measured oxides. That one was 1.6 to 1.8 times too high for five of nine films with much La or Zr, and only 0.4 to 0.6 of the four highest measured constants, those of Nb₂O₅, SrTa₂O₆, LaLuO₃ and a bismuth borate.", "electronic_dielectric_constant": 4.42, "static_dielectric_constant": 21.8, "mean_born_charges_e": {"Al": 3.33, "Bi": 4.18, "O": -2.49, "Ta": 6.1}}, "run_times": ["r²SCAN+rVV10 relaxation, perturbation theory with a field and Allen–Feldman sums in our DFT code (100 atoms): 629 s on 16 vCPUs (AMD EPYC)."]}